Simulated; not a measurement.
{"formula": "Sr2LaNbN4", "space_group": "Pmn2_1", "property": "lattice thermal conductivity", "of": {"temperature_K": 300}, "method": {"name": "the phonons' Boltzmann equation with three-phonon, four-phonon and isotope scattering, and wave-like tunnelling between branches, on forces from r²SCAN", "program": "The DFT code, phono3py 4.13 and FourPhonon 1.3, with our own scripts for the force constants", "known_error": "In our test of r²SCAN near 300 K on 44 crystals that are bonded in three dimensions, it lay typically 13% above single crystals' measured values and 50% above polycrystals', and one in ten was off by a factor of 2."}, "notes": ["The crystal is taken as perfectly ordered, and any mixing of its elements on one kind of site, as in a solid solution, would usually lower the conductivity, and greatly if their masses differ widely.", "The conductivity is a mean over directions, for the perfect lattice as it is at 0 K, whether or not that survives to this temperature.", "The force constants were fitted to the forces in 86 randomly displaced supercells, with Born charges found by perturbation theory with r²SCAN.", "The strongest bonds set the cubic forces' share, which says little of a loosely held atom.", "The carriers' medians are weighted by the heat that each mode carries, and that of the free path needn't be the product of the other two. These medians follow whichever modes still carry the heat, so more scattering can raise them.", "Branches are counted from the lowest at each wavevector.", "The phonons' mesh has 441 wavevectors, and a listed mode's share of the heat is that of all its equivalent wavevectors together. The modes nearest Γ also stand for the longer waves that the mesh misses, so their shares, and those of the lowest frequencies, depend on the mesh.", "Tunnelling between branches is in the conductivity, and is left out of the shares of the heat and of the medians.", "Wavevectors q are in the reciprocal axes of the conventional cell.", "The remaining notes are on the crystal's structure and ground state.", "The gap in r²SCAN is typically 20 to 30% too narrow, by our tests."], "caution": "Some of these results are doubtful; see the notes after them.", "structure": {"cell": {"a": 7.767, "b": 7.113, "c": 5.64}, "sites": [["Sr", "4b", 0.2448, 0.1664, 0], ["La", "2a", 0, 0.3614, 0.494], ["Nb", "2a", 0, 0.6736, 0.9693], ["N", "2a", 0, 0.4047, 0.0546], ["N", "2a", 0, 0.6668, 0.6284], ["N", "4b", 0.2191, 0.8053, 0.0438]], "relaxed_in": "r²SCAN", "starting_structure": "a calculated one from the Alexandria database"}, "values": {"conductivity_W_per_m_K": 7.0, "conductivity_by_axis_W_per_m_K": {"a": 7.1, "b": 4.8, "c": 9.0}, "isotopically_pure_conductivity_W_per_m_K": 7.0, "conductivity_in_100_nm_grains_W_per_m_K": 4.3, "conductivity_by_axis_within_one_100_nm_grain_W_per_m_K": {"a": 4.3, "b": 2.7, "c": 5.8}, "frequency_below_which_heat_is_carried_in_100_nm_grains_cm-1": {"50%": 61, "90%": 148}, "percent_of_heat_by_the_lowest_three_branches_in_100_nm_grains": 55, "lattice_thermal_diffusivity_mm2_per_s": 4.0, "isochoric_heat_capacity_MJ_per_m3_K": 1.73, "heat_carriers": {"median_free_path_nm": 59, "median_speed_km_per_s": 2.6, "median_lifetime_ps": 20, "percent_of_heat_capacity_that_carries_half_the_heat": 1.4}, "frequency_below_which_heat_is_carried_cm-1": {"50%": 47, "90%": 125}, "percent_of_heat_by_frequency_cm-1": {"0 to 20": 12, "20 to 40": 28, "40 to 60": 25, "60 to 80": 12, "80 to 100": 6, "100 to 120": 6, "120 to 140": 3, "140 to 160": 2, "160 to 180": 1, "over 180": 4}, "percent_of_heat_by_branch": {"1": 20, "2": 31, "3": 18, "4": 6, "5": 3, "6": 2, "7 to 48": 19}, "modes_that_carry_the_most_heat": [{"branch": 2, "at": "q = (0, 1/7, 0)", "equivalent_wavevectors": 2, "frequency_cm-1": 20, "speed_km_per_s": 3.0, "lifetime_ps": 190, "percent_of_heat": 3.1}, {"branch": 2, "at": "q = (1/7, 1/7, 0)", "equivalent_wavevectors": 4, "frequency_cm-1": 27, "speed_km_per_s": 2.9, "lifetime_ps": 110, "percent_of_heat": 2.8}, {"branch": 2, "at": "q = (1/7, 0, 0)", "equivalent_wavevectors": 2, "frequency_cm-1": 19, "speed_km_per_s": 3.1, "lifetime_ps": 160, "percent_of_heat": 2.5}, {"branch": 2, "at": "q = (0, 0, 1/9)", "equivalent_wavevectors": 2, "frequency_cm-1": 19, "speed_km_per_s": 2.9, "lifetime_ps": 140, "percent_of_heat": 2.1}, {"branch": 3, "at": "q = (0, 1/7, 1/9)", "equivalent_wavevectors": 4, "frequency_cm-1": 49, "speed_km_per_s": 5.1, "lifetime_ps": 24, "percent_of_heat": 1.9}, {"branch": 2, "at": "q = (1/7, 1/7, 1/9)", "equivalent_wavevectors": 8, "frequency_cm-1": 28, "speed_km_per_s": 2.6, "lifetime_ps": 51, "percent_of_heat": 1.9}, {"branch": 3, "at": "q = (1/7, 1/7, 1/9)", "equivalent_wavevectors": 8, "frequency_cm-1": 55, "speed_km_per_s": 4.4, "lifetime_ps": 18, "percent_of_heat": 1.8}, {"branch": 2, "at": "q = (1/7, 0, 1/9)", "equivalent_wavevectors": 4, "frequency_cm-1": 21, "speed_km_per_s": 2.9, "lifetime_ps": 73, "percent_of_heat": 1.8}], "heat_capacity_weighted_anharmonic_linewidth_percent_of_frequency": 1.9, "cubic_forces_at_classical_thermal_displacements_percent_of_harmonic": 14, "four_phonon_percent_of_heat_carrying_phonons_scattering": 4, "tunnelling_percent_of_conductivity": 3}, "ground_state": {"method": "r²SCAN", "program": "dft", "energy_above_hull_meV_per_atom": 21, "magnetic_order": "none"}, "notes_on_the_results": {"notes": ["The conductivity would be 4% higher without four-phonon scattering, and 5% lower in the relaxation-time approximation.", "Our own correction for the longest sound waves, which phono3py's mesh samples poorly, gives 12% of the conductivity.", "The grains' walls are taken to scatter every phonon. The conductivity in grains includes 0.22 W/(m K) of tunnelling, which was calculated again with the walls' scattering added to the modes' widths. The values by axis within one grain include tunnelling.", "Tunnelling isn't calculated again for the mean values without four-phonon scattering and with one isotope of each element, but is held at 0.22 W/(m K).", "By the fitted force constants, the lowest optical mode at Γ is 56 cm⁻¹, moving the atoms mostly along a, with 39% of its kinetic energy on La, 35% on Sr, 13% on N and 13% on Nb; and the lowest mode of the waves that double the cell, at q = (0, 1/2, 0), is 15 cm⁻¹, moving the atoms mostly along a, with 38% of its kinetic energy on Sr, 30% on La, 19% on Nb and 12% on N. Under 40 cm⁻¹ the fit can be off by tens of cm⁻¹, and can hide a weak instability. A mode can be low because its atoms are heavy, so these shares needn't show which atom is held most loosely.", "In its harmonic spectrum, by frozen waves, a mode at Γ or on the zone's boundary is too soft, beside the calculation's noise, to be sure of its frequency or that it's real."]}, "run_times": {"this_property": ["Drawing of randomly displaced supercells: 2 s on 4 vCPUs (AMD EPYC).", "r²SCAN single point, 76 runs: from 7 s (64 atoms, 4 k-points) to 23 s (80 atoms, 2×2×2 k-mesh) on 16 vCPUs, summing to 15 min.", "r²SCAN single point, 14 runs: from 12 s to 24 s (both of those: 48 atoms, 4 k-points) on 4 vCPUs (AMD EPYC), summing to 3.8 min.", "r²SCAN DFPT permittivity and Born charges with their ground state (16 atoms, 48 k-points, further k-points of its own for the field's response): 32 s on 16 vCPUs (AMD EPYC).", "phono3py and FourPhonon, phonon Boltzmann transport with three-phonon scattering and randomly sampled four-phonon processes, after a fit of force constants to given forces (16 atoms, 441 three-phonon q-points): 3.9 min on 16 vCPUs (AMD EPYC).", "Together these used 5.5 vCPU-hours."]}}